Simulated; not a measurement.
{"formula": "BaGd2ZnO5", "space_group": "Pnma", "property": "relaxed structure and ground state", "method": {"name": "PBEsol", "program": "dft", "in_general": "The crystal is relaxed with density functional theory in a plane-wave PAW code, using PBEsol, a GGA functional, with spin. DFT starts from a learned potential's guess (PET-MAD or PET-OMat) where that lies near the starting structure, and from the starting structure too where the guess goes far. A few collinear magnetic orders are tried wherever a moment survives, and the relaxation keeps the starting symmetry unless such an order lowers it. All this is at 0 K, for perfectly ordered crystals, without zero-point energy, spin–orbit coupling, a Hubbard U or long-range dispersion forces."}, "structure": {"cell": {"a": 12.377, "b": 5.724, "c": 7.097}, "sites": [["Ba", "4c", 0.0994, 0.25, 0.0771], ["Gd", "4c", 0.2074, 0.25, 0.6193], ["Gd", "4c", 0.4253, 0.25, 0.8993], ["Zn", "4c", 0.3494, 0.25, 0.3086], ["O", "4c", 0.4011, 0.25, 0.5708], ["O", "8d", 0.0649, 0.5042, 0.6683], ["O", "8d", 0.2243, 0.0032, 0.3555]], "relaxed_in": "PBEsol", "starting_structure": "a measured one from the Crystallography Open Database", "before_relaxation": {"space_group": "Pnma", "cell": {"a": 12.497, "b": 5.776, "c": 7.16}, "sites": [["Ba", "4c", 0.0994, 0.25, 0.0758], ["Gd", "4c", 0.2075, 0.25, 0.6194], ["Gd", "4c", 0.4253, 0.25, 0.898], ["Zn", "4c", 0.351, 0.25, 0.3095], ["O", "4c", 0.3993, 0.25, 0.5745], ["O", "8d", 0.0684, 0.5058, 0.6685], ["O", "8d", 0.2219, 0.0032, 0.3558]]}}, "values": {"volume_Å3_per_atom": 13.97, "density_g_per_cm3": 7.89, "formation_energy_eV_per_atom": -2.913, "band_gap_eV": 2.69, "least_direct_gap_eV": 2.75, "magnetic_order": "ferrimagnetic", "net_spin_moment_μB_per_formula_unit": 0.0, "largest_atomic_spin_moment_μB": 6.78}, "measured": ["Measured at an unlisted temperature: a = 12.497 Å, b = 5.776 Å and c = 7.160 Å (Nakamura et al., Journal of the Ceramic Society of Japan 126, 292, 2018; COD 1549362). The relaxed volume is 2.7% smaller. In the measured cell, the relaxed fractional coordinates put every atom within 0.05 Å of its measured place."], "notes_on_the_results": {"notes": ["Relaxed BaGd₂ZnO₅: space group Pnma, 36 atoms in the primitive cell, 13.97 Å³ per atom, 7.89 g/cm³", "Neighbours: Ba has 11 O at 2.67 to 3.27 Å and 1 Zn at 3.20 Å. Gd1 and Gd2 have 7 O at 2.31 to 2.42 Å and 1 Zn at 2.82 to 3.05 Å. Zn has 5 O (1 at 1.97, 2 at 2.02 and 2 at 2.12 Å) and 2 Gd at 2.82 and 3.05 Å [ZnO₅ square pyramid]. O1 has 1 Zn at 1.97 Å, 2 Gd at 2.35 and 2.42 Å and 3 Ba (1 at 2.67 and 2 at 2.86 Å). O2 and O3 have 1 Zn at 2.02 to 2.12 Å, 3 Gd at 2.31 to 2.37 Å and 2 Ba at 2.88 to 3.27 Å. The shortest Gd–Gd distance is 3.35 Å, Ba–Gd 3.51 Å and Ba–Ba 3.93 Å.", "Formation energy: −2.913 eV per atom, from bcc Ba (space group Im-3m), hcp Gd (space group P6_3/mmc, antiferromagnetic in PBEsol, unlike the real metal), hcp Zn (space group P6_3/mmc) and O₂ molecules.", "Magnetism: ferrimagnetic, with no net moment. Its opposed Gd moments are equal, as in an antiferromagnet, and it counts as ferrimagnetic only because no symmetry relates their sites. Spins are opposed in all of the Gd1–Gd2 pairs at 3.35 Å and in all at 3.49 Å. The pairs that O bridges at over 140° are Gd–O–Gd at 4.68 Å (164°), all parallel. The moments within atomic spheres, whose radii are about 0.4 of each atom's shortest bond and so grow with it, are Gd1 6.78, Gd2 −6.78 μB.", "This is the lowest state found from 52 collinear starts. On the structure relaxed from parallel spins, rougher runs with fewer k-points give the states these energies in meV per Gd, by the share of pairs that are opposed: this order (all of Gd1–Gd2 at 3.35 Å, all at 3.49 Å, all at 3.65 Å, none of Gd1–Gd1 at 4.68 Å and all of Gd1–Gd2 at 5.78 Å), −6.1; all of Gd1–Gd2 at 3.35 Å, none at 3.49 Å, all at 3.65 Å, none of Gd1–Gd1 at 4.68 Å and all of Gd1–Gd2 at 5.78 Å, −5.9; all of Gd1–Gd2 at 3.35 Å, all at 3.49 Å, half at 3.65 Å, half of Gd1–Gd1 at 4.68 Å and all of Gd1–Gd2 at 5.78 Å, −5.8; all of Gd1–Gd2 at 3.35 Å, all at 3.49 Å, none at 3.65 Å, all of Gd1–Gd1 at 4.68 Å and all of Gd1–Gd2 at 5.78 Å, −5.4; parallel, 0. With the full k-points, and relaxed only where that promised a gain, this state lies 6.1 meV per Gd below parallel spins. This order promised next to none, so its structure is the one to which the parallel start relaxed. The list leaves out further states, from −5.8 up.", "Band gap (PBEsol): 2.69 eV, from the top of the valence bands at Γ in the spin of the negative moments to the bottom of the conduction bands at Γ in the other. The least direct gap within one spin is 2.75 eV, at Γ."]}, "run_times": {"this_calculation": ["The learned potential PET-OMat, first guess at the structure, which DFT may not use (36 atoms): 7 s on 4 vCPUs (AMD EPYC).", "PBEsol single point, 46 runs (36 atoms, spin-polarised): from 19 s to 55 s (both of those: 18 k-points, light settings) on 4 vCPUs (AMD EPYC), summing to 27 min.", "PBEsol single point, 11 runs (spin-polarised): from 11 s (72 atoms, 8 k-points, light settings) to 1.8 min (36 atoms, 80 k-points) on 16 vCPUs, summing to 5.6 min.", "PBEsol relaxation (36 atoms, 16 k-points, spin-polarised, 6 steps): 23 s on 16 vCPUs (AMD EPYC).", "PBEsol single point with band energies, 4 runs (36 atoms, 80 k-points, spin-polarised): from 33 s (bands at 18 k-points) to 52 s (bands at 58 k-points) on 16 vCPUs, summing to 2.8 min.", "Together these used 4.1 vCPU-hours."]}}